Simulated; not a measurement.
{"property": "core-level binding energies and their shifts (XPS)", "surface": "bare Si(100), with buckled dimers (p(2×2))", "species": "AlCl3 (aluminium trichloride), adsorbed whole. Its Al is bonded to 1 Si of the surface; 2 of its Cl are each bonded to 1 Si of the surface.", "structure_from": "r²SCAN+rVV10 in our DFT code relaxed it, after a search with a learned potential. It's the lowest structure found in which the adsorbate stays whole, and its reactions, which may lead lower, weren't searched for. In that functional it lies at -2.21 eV from the clean slab and the free adsorbate.", "series": ["Core levels after adsorption of the methylaluminium chlorides on bare Si(100), with buckled dimers (p(2×2)), changing the number of Cl", "Core levels after adsorption of compounds of Al on bare Si(100), with buckled dimers (p(2×2)), changing the ligands", "Core levels after adsorption of the compounds MCl3 on bare Si(100), with buckled dimers (p(2×2)), changing the central atom M", "Core levels after adsorption of AlCl3 on the bare (100) faces of group IV, changing the crystal", "Core levels after adsorption of AlCl3 on Si(100), changing how the surface is ended"], "slab": "The slab was cut from the bulk crystal, with 7 atomic layers and an H-capped back. The lowest 2 layers and their H are held. Here its cell has 56 Si, 16 H, Al and 3 Cl in all, on 1.18 nm², which makes 0.85 of the added species per nm². The p(2×2) buckling stands in for the real face's closely related c(4×2).", "definition": "A binding energy is the energy that takes one electron out of that atom's core shell, with the other electrons relaxed and the nuclei held, as in the main line of an X-ray photoelectron spectrum (XPS). It counts from the clean face's vacuum level, with the substrate's own lines held where they are on the clean face, as spectra are aligned in practice. A measured spectrum counts from the sample's Fermi level, and so lies several eV lower, so it's the distances between the lines here, the substrate's included, that compare with one. A shift is this line less the other, so that a positive one is a higher binding energy. Its initial-state part is the change in the depth of the shell's Kohn–Sham level without a hole, and its final-state part is the rest, which is negative where the hole is better screened. Satellites, multiplets and vibrations are left out.", "method": "Plane-wave PAW DFT in VASP 6.6.1, in r²SCAN, HSE06 and PBEsol, all on that one structure, with a cutoff of 450 eV, real-space projectors, Gaussian smearing of 0.05 eV, a shifted 2×2 mesh, and the Coulomb kernel cut off across the vacuum. The PAW files are Si_GW, H, Al_GW and Cl_GW. Each energy is the difference of two self-consistent total energies, with and without the hole (ΔSCF). The hole is spherical and has no spin, and the rest of the core is frozen. The runs have no spin. The electron leaves the slab. Our own classical correction turns the thin slab, with a hole in every cell, into a thick solid with one hole. It treats the hole as a charge in a layered dielectric (after Komsa and Pasquarello, Phys. Rev. Lett. 110, 095505, 2013), whose permittivity is the slab's own answer to a field in r²SCAN. With a hole the bands' fillings are held, with few or no empty bands, so VASP's warnings of too few bands and of their order are expected. The energy is minimised until a step gains under 3 meV, or for at most 16 steps (twice, if those still gain over 30), in PBEsol from the ground state's orbitals, and then in each other functional from the last one's. That aims at the state which grows out of the ground state, though where the hole pulls an empty level down, electrons can drift into it. HSE06 took one point of that mesh, plus r²SCAN's change from there to the whole mesh. Charges are Bader's, from critic2, and count the hole's own. They're only a rough guide to a shift, since a hole makes its atom's basin swell, and the border between two atoms of one element moves easily. So a species' gain of Bader electrons overstates what the hole draws from the slab, most of all where its atom is bonded to the surface. A bond here is a distance within about 0.4 Å of the sum of two covalent radii.", "scale": "The calculation gives only differences, so each functional is made to match one measured line of each element, which no shift depends on: Al 2p3/2 at 72.7 eV from the Fermi level in aluminium (as given by Preobrajenski et al., 2021), with HSE06 made to match r²SCAN on AlCl3 gas instead; Cl 2p3/2 at 207.39 eV in HCl gas (as given by Beach, 1985); Si 2p3/2 at 107.1 eV in SiH4 gas (our estimate from the 107.3 eV that Ozaki et al., 2016 give for Si 2p, which we take for the doublet's centre). ", "known_errors": "Our lab check was on bare and ended faces of Si, Ge, diamond and SiC, small organic molecules on Si and Ge, and bare III–V faces. r²SCAN missed 31 measured shifts between two lines of one element in one sample by 0.12 eV on average, or 25% of their mean size (HSE06 by 0.12 eV and PBEsol by 0.14 eV), and by 0.6 at most, and had the right sign in 24 of the 25 of 0.2 eV or more. It missed 6 distances between lines of unlike elements by 0.17 eV on average, or 0.06% (HSE06 by 0.16 eV and PBEsol by 0.24 eV), and by 0.3 at most. In a change of those from one species or surface to another it missed by 0.23 eV, or 25% of the changes' mean size. That met our own marks. It had no case like this one, with such a species on this sort of substrate, so these values' errors may be larger. The scale of Al is set in a metallic crystal, and carries over to other materials less well. On such scales r²SCAN's binding energies of gases were off from measurements by -0.1 to +0.1 eV for Sn, -1.2 to -0.3 eV for Ti, -1.1 to -0.3 eV for Cr, +0.3 to +0.4 eV for Fe and +0.2 to +0.9 eV for Co (at most 0.3%), and no other element was tested. A distance between such a line and another element's has that error too, and shifts between like compounds should be surer. On the molecules by which we chose the PAW files, r²SCAN's shifts differed on average from those of all-electron PySCF, whose whole core relaxes, by 0.15 eV for Al (6%; 6 molecules; 0.09 eV in the final-state part alone), 0.09 eV for Cl (3%; 7 molecules; 0.03 eV in the final-state part alone) and 0.18 eV for Si (7%; 6 molecules; 0.11 eV in the final-state part alone). In tests on a few insulators and semiconductors, a line moved by 0.03 eV on average and 0.16 at most with the holes twice as far apart, at the same coverage (21 holes, in PBEsol); by 0.03 eV on average and 0.10 at most with a thicker slab (9 holes, in PBEsol); by 0.01 eV on average and 0.08 at most with a finer k-mesh (15 holes, in PBEsol); by 0.03 eV on average and 0.13 at most with a cutoff of 600 eV and exact projectors (9 holes, in r²SCAN). No shift of a surface species from a free molecule was checked against measurements, and such a one also has the error of the face's vacuum level. The lines are for this coverage, and include the field of the species in the other cells. In three PBEsol tests outside metals, a quarter of the coverage moved a line by 0.14 to 0.37 eV, or 14 to 27% of the species' change to the vacuum level. A line also depends on its structure: bonds 0.02 Å shorter moved one molecule's Hf 4f by 0.22 eV.", "substrate": {"about": "Its own lines are of a hole on one atom near the clean slab's middle, which is only 4 Å under its outermost atoms, moved by their initial-state shifts to the mean of that element's atoms there.", "binding_energy_eV": {"Si 2p3/2": {"r²SCAN": 104.24, "HSE06": 104.29, "PBEsol": 104.34}}, "standard_deviation_of_those_atoms'_levels_in_r²SCAN_eV": {"Si": 0.17}, "electronic_permittivity_in_the_slab's_middle_in_r²SCAN": 12.4, "change_of_the_vacuum_level_from_the_clean_face's_in_r²SCAN_eV": 0.09}, "lines": [{"line": "Al 2p3/2", "atom": "Al1", "which_is": "Al in AlCl3, bonded to 3 Cl, and to Si of the surface", "atoms_like_it_with_itself": 1, "bond_lengths_ang": {"Cl": [2.09, 2.3, 2.34], "surface Si": [2.4]}, "height_over_the_clean_face's_outermost_heavy_atom_ang": 1.9, "binding_energy_eV": {"r²SCAN": 79.99, "HSE06": 79.96, "PBEsol": 79.72}, "shifts": [{"from": "free AlCl3's Al bonded to 3 Cl", "eV": {"r²SCAN": -2.65, "HSE06": -2.68, "PBEsol": -2.69}, "initial-state_part_in_r²SCAN_eV": -0.22, "final-state_part_in_r²SCAN_eV": -2.43}], "in_r²SCAN": {"bader_charge_without_and_with_the_hole_e": [2.2, 1.5], "species'_gain_of_bader_electrons_with_the_hole": 1.21, "correction_for_the_hole's_images_already_included_eV": 2.73}}, {"line": "Cl 2p3/2", "atom": "Cl2", "which_is": "Cl in AlCl3, bonded to Al, and to Si of the surface", "atoms_like_it_with_itself": 2, "bond_lengths_ang": {"Al": [2.3], "surface Si": [2.38]}, "height_over_the_clean_face's_outermost_heavy_atom_ang": 1.8, "binding_energy_eV": {"r²SCAN": 204.88, "HSE06": 204.82, "PBEsol": 204.76}, "shifts": [{"from": "free AlCl3's Cl bonded to Al", "eV": {"r²SCAN": -1.55, "HSE06": -1.61, "PBEsol": -1.68}, "initial-state_part_in_r²SCAN_eV": 1.02, "final-state_part_in_r²SCAN_eV": -2.57}], "in_r²SCAN": {"bader_charge_without_and_with_the_hole_e": [-0.78, -0.08], "species'_gain_of_bader_electrons_with_the_hole": 0.3, "range_of_the_like_atoms'_initial-state_shifts_from_this_one_eV": [0.0, 0.1], "correction_for_the_hole's_images_already_included_eV": 2.66}}, {"line": "Cl 2p3/2", "atom": "Cl3", "which_is": "Cl in AlCl3, bonded to Al", "atoms_like_it_with_itself": 1, "bond_lengths_ang": {"Al": [2.09]}, "height_over_the_clean_face's_outermost_heavy_atom_ang": 3.8, "binding_energy_eV": {"r²SCAN": 204.53, "HSE06": 204.48, "PBEsol": 204.46}, "shifts": [{"from": "free AlCl3's Cl bonded to Al", "eV": {"r²SCAN": -1.9, "HSE06": -1.95, "PBEsol": -1.98}, "initial-state_part_in_r²SCAN_eV": -0.27, "final-state_part_in_r²SCAN_eV": -1.63}], "in_r²SCAN": {"bader_charge_without_and_with_the_hole_e": [-0.79, 0.02], "species'_gain_of_bader_electrons_with_the_hole": 0.36, "correction_for_the_hole's_images_already_included_eV": 3.12}}, {"line": "Si 2p3/2", "atom": "Si4", "which_is": "surface Si bonded to 3 Si, and to Cl of the species", "atoms_like_it_with_itself": 2, "bond_lengths_ang": {"Si": [2.36, 2.39, 2.4], "species Cl": [2.38]}, "height_over_the_clean_face's_outermost_heavy_atom_ang": -0.4, "binding_energy_eV": {"r²SCAN": 105.11, "HSE06": 105.24, "PBEsol": 105.12}, "shifts": [{"from": "the substrate's own line", "eV": {"r²SCAN": 0.86, "HSE06": 0.94, "PBEsol": 0.78}, "initial-state_part_in_r²SCAN_eV": 0.86, "final-state_part_in_r²SCAN_eV": 0.0}], "in_r²SCAN": {"bader_charge_without_and_with_the_hole_e": [0.08, -0.73], "correction_for_the_hole's_images_already_included_eV": 2.37}}, {"line": "Si 2p3/2", "atom": "Si5", "which_is": "surface Si bonded to 3 Si, and to Al of the species", "atoms_like_it_with_itself": 1, "bond_lengths_ang": {"Si": [2.34, 2.34, 2.39], "species Al": [2.4]}, "height_over_the_clean_face's_outermost_heavy_atom_ang": -0.4, "binding_energy_eV": {"r²SCAN": 104.15, "HSE06": 104.23, "PBEsol": 104.26}, "shifts": [{"from": "the substrate's own line", "eV": {"r²SCAN": -0.1, "HSE06": -0.06, "PBEsol": -0.08}, "initial-state_part_in_r²SCAN_eV": -0.17, "final-state_part_in_r²SCAN_eV": 0.07}], "in_r²SCAN": {"bader_charge_without_and_with_the_hole_e": [-0.47, -1.59], "correction_for_the_hole's_images_already_included_eV": 2.43}}], "agreement_of_the_functionals": {"shifts_whose_sign_they_agree_on": 4, "shifts_whose_sign_they_disagree_on": 0, "other_shifts_within_0.1_eV_of_zero_in_one_or_more": 1, "their_mean_span": "0.09 eV, or 7% of the shifts' mean size"}, "clean_face's_top_atoms'_binding_energies_in_r²SCAN_eV": ["Si bonded to 3 Si, 0.0 Å deep: 103.74", "Si bonded to 4 Si, 1.5 Å deep: 104.27", "Si bonded to 3 Si, 0.7 Å deep: 104.46"], "structure": {"about": "In Å, with z along the outward normal. The atoms with lines are numbered, and the rest of the species and the slab's nearest atoms follow.", "cell_ang": [[10.872, 0.0, 0.0], [0.0, 10.872, 0.0], [0.0, 0.0, 23.0]], "atoms": ["Al1 0.00 0.00 0.00", "Cl2 1.96 1.20 -0.11", "Cl3 0.03 -0.88 1.89", "Si4 2.00 2.16 -2.29", "Si5 -0.39 -0.72 -2.26", "Cl -1.88 1.39 -0.09", "Si -2.05 0.99 -2.37", "Si -1.37 -2.52 -3.39", "Si 1.32 0.26 -3.51", "Si 4.04 2.98 -3.23", "Si 0.38 3.87 -1.85", "Si 2.76 4.21 -4.81", "Si 0.02 1.56 -4.94", "Si -1.15 2.90 -3.40", "Si -2.67 -1.15 -4.84", "Si 1.38 5.44 -3.33"]}, "run_times": ["the ground state of a slab in VASP, in PBEsol and then r²SCAN, with its answer to a field (76 atoms): 753 s on 16 vCPUs (AMD EPYC).", "the ground state of a slab in VASP, in PBEsol and then r²SCAN and then HSE06 (76 atoms): 330 s on 16 vCPUs (Intel Xeon).", "a core hole of a slab in VASP, in PBEsol and then r²SCAN, 5 runs (76 atoms): 189 to 314 s each on 16 vCPUs (AMD EPYC, Intel Xeon).", "a core hole of a slab in VASP, in PBEsol and then r²SCAN and then HSE06, 5 runs (76 atoms): 249 to 414 s each on 16 vCPUs (AMD EPYC, Intel Xeon)."]}